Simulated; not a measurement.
{"formula": "BaV6O11", "space_group": "Cmcm", "property": "infrared spectrum", "method": {"name": "r²SCAN+U (U = 1 eV on V), from the harmonic vibrations at Γ and the Born charges, with those charges from Berry phases, and with the electronic permittivity in HSE06", "program": "dft", "known_error": "In our tests of r²SCAN on 200 measured infrared and Raman lines of 41 crystals, half of the frequencies were within 1.6% and nine in ten within 7%, soft ones worst, but no intensity was compared with a measurement; none of those tests was on a magnet."}, "notes": ["In our tests HSE06's electronic permittivity was 5% below the measured one in MnO, and 7 to 25% below PBEsol+U's in four oxides.", "By symmetry, the optical modes are 14Ag + 11B1g + 7B2g + 13B3g, seen in Raman spectra alone; 17B1u + 18B2u + 14B3u, seen in infrared spectra alone; and 11Au, seen in neither.", "The lines are at their harmonic, transverse frequencies. Stability away from Γ wasn't calculated. Intensities are areas, averaged over directions and for a mole of the formula as it's written. A relative one has the largest as 100, and is null where symmetry forbids the line. Brackets give the direction of the field that is absorbed. Only the main shares of the kinetic energy are given. A line with no motion named may still stretch bonds.", "The remaining notes are on the crystal's structure and ground state.", "In our tests on oxides, the gap in r²SCAN with a U missed measured ones by 0.5 eV on average, and was about as often too wide as too narrow.", "r²SCAN+U can choose the wrong magnetic order, or give one to a crystal that really has none.", "With a U, an order of the d orbitals can distort a crystal far more than it really does."], "values": {"infrared_active_lines": 49, "strongest_line_cm-1": 386, "its_intensity_km_per_mol": 3130, "total_intensity_km_per_mol": 19694, "highest_polar_longitudinal_frequency_cm-1": 740, "lines": [{"frequency_cm-1": 88, "symmetry": "Au", "relative_intensity": null, "raman_active": false, "kinetic_energy": "V 69%, O 31%"}, {"frequency_cm-1": 92, "symmetry": "Ag", "relative_intensity": null, "raman_active": true, "kinetic_energy": "Ba 84%"}, {"frequency_cm-1": 92, "symmetry": "B1g", "relative_intensity": null, "raman_active": true, "kinetic_energy": "Ba 81%"}, {"frequency_cm-1": 96, "symmetry": "B1u (∥ c)", "relative_intensity": 0, "raman_active": false, "kinetic_energy": "V 65%, O 34%"}, {"frequency_cm-1": 107, "symmetry": "B1u (∥ c)", "relative_intensity": 0, "raman_active": false, "kinetic_energy": "Ba 58%, V 39%"}, {"frequency_cm-1": 111, "symmetry": "B3g", "relative_intensity": null, "raman_active": true, "kinetic_energy": "Ba 87%"}, {"frequency_cm-1": 119, "symmetry": "B3u (∥ a)", "relative_intensity": 0, "raman_active": false, "kinetic_energy": "Ba 67%, V 26%"}, {"frequency_cm-1": 120, "symmetry": "B2u (∥ b)", "relative_intensity": 0, "raman_active": false, "kinetic_energy": "Ba 74%, V 18%"}, {"frequency_cm-1": 149, "symmetry": "Au", "relative_intensity": null, "raman_active": false, "kinetic_energy": "V 96%"}, {"frequency_cm-1": 151, "symmetry": "B3u (∥ a)", "relative_intensity": 0, "raman_active": false, "kinetic_energy": "V 91%"}, {"frequency_cm-1": 152, "symmetry": "B3g", "relative_intensity": null, "raman_active": true, "kinetic_energy": "V 80%"}, {"frequency_cm-1": 163, "symmetry": "B1u (∥ c)", "relative_intensity": 5, "raman_active": false, "kinetic_energy": "V 73%, Ba 17%"}, {"frequency_cm-1": 168, "symmetry": "B3u (∥ a)", "relative_intensity": 6, "raman_active": false, "kinetic_energy": "V 91%"}, {"frequency_cm-1": 172, "symmetry": "Au", "relative_intensity": null, "raman_active": false, "kinetic_energy": "V 95%"}, {"frequency_cm-1": 174, "symmetry": "B3u (∥ a)", "relative_intensity": 5, "raman_active": false, "kinetic_energy": "V 75%, O 20%"}, {"frequency_cm-1": 176, "symmetry": "B2u (∥ b)", "relative_intensity": 0, "raman_active": false, "kinetic_energy": "V 62%, O 38%"}, {"frequency_cm-1": 185, "symmetry": "Au", "relative_intensity": null, "raman_active": false, "kinetic_energy": "V 91%"}, {"frequency_cm-1": 186, "symmetry": "Ag", "relative_intensity": null, "raman_active": true, "kinetic_energy": "V 54%, O 30%, Ba 16%"}, {"frequency_cm-1": 188, "symmetry": "B1g", "relative_intensity": null, "raman_active": true, "kinetic_energy": "V 48%, O 34%, Ba 18%"}, {"frequency_cm-1": 190, "symmetry": "B2u (∥ b)", "relative_intensity": 8, "raman_active": false, "kinetic_energy": "V 79%, O 20%"}, {"frequency_cm-1": 212, "symmetry": "B1u (∥ c)", "relative_intensity": 3, "raman_active": false, "kinetic_energy": "V 90%"}, {"frequency_cm-1": 214, "symmetry": "B1g", "relative_intensity": null, "raman_active": true, "kinetic_energy": "O 99%"}, {"frequency_cm-1": 217, "symmetry": "B1u (∥ c)", "relative_intensity": 4, "raman_active": false, "kinetic_energy": "V 86%"}, {"frequency_cm-1": 219, "symmetry": "B3g", "relative_intensity": null, "raman_active": true, "kinetic_energy": "V 83%, O 17%"}, {"frequency_cm-1": 219, "symmetry": "B2u (∥ b)", "relative_intensity": 10, "raman_active": false, "kinetic_energy": "V 88%"}, {"frequency_cm-1": 221, "symmetry": "B3u (∥ a)", "relative_intensity": 7, "raman_active": false, "kinetic_energy": "O 89%"}, {"frequency_cm-1": 231, "symmetry": "B3g", "relative_intensity": null, "raman_active": true, "kinetic_energy": "V 65%, O 35%"}, {"frequency_cm-1": 231, "symmetry": "B2g", "relative_intensity": null, "raman_active": true, "kinetic_energy": "V 67%, O 33%"}, {"frequency_cm-1": 254, "symmetry": "B1u (∥ c)", "relative_intensity": 16, "raman_active": false, "kinetic_energy": "V 70%, O 29%"}, {"frequency_cm-1": 258, "symmetry": "B3u (∥ a)", "relative_intensity": 20, "raman_active": false, "kinetic_energy": "O 75%, V 25%"}, {"frequency_cm-1": 259, "symmetry": "Au", "relative_intensity": null, "raman_active": false, "kinetic_energy": "O 76%, V 24%"}, {"frequency_cm-1": 273, "symmetry": "B1g", "relative_intensity": null, "raman_active": true, "kinetic_energy": "O 94%"}, {"frequency_cm-1": 274, "symmetry": "Ag", "relative_intensity": null, "raman_active": true, "kinetic_energy": "O 91%"}, {"frequency_cm-1": 276, "symmetry": "B2u (∥ b)", "relative_intensity": 0, "raman_active": false, "kinetic_energy": "V 52%, O 48%"}, {"frequency_cm-1": 279, "symmetry": "B3u (∥ a)", "relative_intensity": 34, "raman_active": false, "kinetic_energy": "V 57%, O 41%"}, {"frequency_cm-1": 294, "symmetry": "B2g", "relative_intensity": null, "raman_active": true, "kinetic_energy": "O 100%", "motion": "stretches V–O"}, {"frequency_cm-1": 302, "symmetry": "B1u (∥ c)", "relative_intensity": 17, "raman_active": false, "kinetic_energy": "O 55%, V 45%"}, {"frequency_cm-1": 309, "symmetry": "B1g", "relative_intensity": null, "raman_active": true, "kinetic_energy": "O 97%"}, {"frequency_cm-1": 309, "symmetry": "B2u (∥ b)", "relative_intensity": 28, "raman_active": false, "kinetic_energy": "O 52%, V 47%"}, {"frequency_cm-1": 311, "symmetry": "B1u (∥ c)", "relative_intensity": 9, "raman_active": false, "kinetic_energy": "O 73%, V 27%"}, {"frequency_cm-1": 314, "symmetry": "B2g", "relative_intensity": null, "raman_active": true, "kinetic_energy": "O 70%, V 30%"}, {"frequency_cm-1": 333, "symmetry": "B1g", "relative_intensity": null, "raman_active": true, "kinetic_energy": "V 58%, O 42%"}, {"frequency_cm-1": 336, "symmetry": "B3g", "relative_intensity": null, "raman_active": true, "kinetic_energy": "O 66%, V 34%"}, {"frequency_cm-1": 341, "symmetry": "Ag", "relative_intensity": null, "raman_active": true, "kinetic_energy": "V 63%, O 37%"}, {"frequency_cm-1": 342, "symmetry": "B2u (∥ b)", "relative_intensity": 0, "raman_active": false, "kinetic_energy": "V 62%, O 37%"}, {"frequency_cm-1": 343, "symmetry": "B3u (∥ a)", "relative_intensity": 0, "raman_active": false, "kinetic_energy": "O 72%, V 28%"}, {"frequency_cm-1": 351, "symmetry": "Au", "relative_intensity": null, "raman_active": false, "kinetic_energy": "O 88%", "motion": "stretches V–O"}, {"frequency_cm-1": 353, "symmetry": "Ag", "relative_intensity": null, "raman_active": true, "kinetic_energy": "V 86%"}, {"frequency_cm-1": 353, "symmetry": "B2u (∥ b)", "relative_intensity": 19, "raman_active": false, "kinetic_energy": "O 54%, V 46%"}, {"frequency_cm-1": 367, "symmetry": "B2u (∥ b)", "relative_intensity": 6, "raman_active": false, "kinetic_energy": "V 57%, O 43%"}, {"frequency_cm-1": 367, "symmetry": "B1u (∥ c)", "relative_intensity": 5, "raman_active": false, "kinetic_energy": "V 61%, O 39%", "motion": "stretches V–O"}, {"frequency_cm-1": 370, "symmetry": "B2g", "relative_intensity": null, "raman_active": true, "kinetic_energy": "O 100%"}, {"frequency_cm-1": 374, "symmetry": "B1g", "relative_intensity": null, "raman_active": true, "kinetic_energy": "O 65%, V 35%"}, {"frequency_cm-1": 376, "symmetry": "Au", "relative_intensity": null, "raman_active": false, "kinetic_energy": "V 75%, O 25%"}, {"frequency_cm-1": 386, "symmetry": "B3u (∥ a)", "relative_intensity": 100, "raman_active": false, "kinetic_energy": "O 77%, V 23%", "motion": "stretches V–O"}, {"frequency_cm-1": 387, "symmetry": "B3g", "relative_intensity": null, "raman_active": true, "kinetic_energy": "O 99%"}, {"frequency_cm-1": 393, "symmetry": "B1u (∥ c)", "relative_intensity": 45, "raman_active": false, "kinetic_energy": "O 75%, V 25%"}, {"frequency_cm-1": 396, "symmetry": "Au", "relative_intensity": null, "raman_active": false, "kinetic_energy": "O 93%", "motion": "stretches V–O"}, {"frequency_cm-1": 396, "symmetry": "B2g", "relative_intensity": null, "raman_active": true, "kinetic_energy": "O 100%", "motion": "stretches V–O"}, {"frequency_cm-1": 398, "symmetry": "B1u (∥ c)", "relative_intensity": 0, "raman_active": false, "kinetic_energy": "O 68%, V 32%", "motion": "stretches V–O"}, {"frequency_cm-1": 398, "symmetry": "Ag", "relative_intensity": null, "raman_active": true, "kinetic_energy": "O 59%, V 41%"}, {"frequency_cm-1": 400, "symmetry": "B3u (∥ a)", "relative_intensity": 12, "raman_active": false, "kinetic_energy": "O 50%, V 49%", "motion": "stretches V–O"}, {"frequency_cm-1": 402, "symmetry": "B2u (∥ b)", "relative_intensity": 74, "raman_active": false, "kinetic_energy": "O 54%, V 46%", "motion": "stretches V–O"}, {"frequency_cm-1": 404, "symmetry": "B1g", "relative_intensity": null, "raman_active": true, "kinetic_energy": "O 95%"}, {"frequency_cm-1": 419, "symmetry": "B3g", "relative_intensity": null, "raman_active": true, "kinetic_energy": "O 99%"}, {"frequency_cm-1": 420, "symmetry": "Au", "relative_intensity": null, "raman_active": false, "kinetic_energy": "O 92%", "motion": "stretches V–O"}, {"frequency_cm-1": 428, "symmetry": "B3u (∥ a)", "relative_intensity": 3, "raman_active": false, "kinetic_energy": "O 85%, V 15%", "motion": "stretches V–O"}, {"frequency_cm-1": 429, "symmetry": "B2u (∥ b)", "relative_intensity": 6, "raman_active": false, "kinetic_energy": "O 67%, V 33%"}, {"frequency_cm-1": 430, "symmetry": "Ag", "relative_intensity": null, "raman_active": true, "kinetic_energy": "O 97%"}, {"frequency_cm-1": 432, "symmetry": "B1u (∥ c)", "relative_intensity": 20, "raman_active": false, "kinetic_energy": "O 81%, V 19%"}, {"frequency_cm-1": 444, "symmetry": "B3g", "relative_intensity": null, "raman_active": true, "kinetic_energy": "O 100%"}, {"frequency_cm-1": 452, "symmetry": "B1u (∥ c)", "relative_intensity": 8, "raman_active": false, "kinetic_energy": "V 50%, O 49%"}, {"frequency_cm-1": 461, "symmetry": "Ag", "relative_intensity": null, "raman_active": true, "kinetic_energy": "O 95%"}, {"frequency_cm-1": 462, "symmetry": "B2u (∥ b)", "relative_intensity": 3, "raman_active": false, "kinetic_energy": "V 55%, O 45%"}, {"frequency_cm-1": 467, "symmetry": "B3g", "relative_intensity": null, "raman_active": true, "kinetic_energy": "O 99%", "motion": "stretches V–O"}, {"frequency_cm-1": 471, "symmetry": "B3g", "relative_intensity": null, "raman_active": true, "kinetic_energy": "O 99%", "motion": "stretches V–O"}, {"frequency_cm-1": 472, "symmetry": "Ag", "relative_intensity": null, "raman_active": true, "kinetic_energy": "O 99%", "motion": "stretches V–O"}, {"frequency_cm-1": 477, "symmetry": "B1g", "relative_intensity": null, "raman_active": true, "kinetic_energy": "O 95%", "motion": "stretches V–O"}, {"frequency_cm-1": 479, "symmetry": "B2g", "relative_intensity": null, "raman_active": true, "kinetic_energy": "O 98%", "motion": "stretches V–O"}, {"frequency_cm-1": 481, "symmetry": "Au", "relative_intensity": null, "raman_active": false, "kinetic_energy": "O 98%"}, {"frequency_cm-1": 481, "symmetry": "B1u (∥ c)", "relative_intensity": 0, "raman_active": false, "kinetic_energy": "O 98%"}, {"frequency_cm-1": 483, "symmetry": "Ag", "relative_intensity": null, "raman_active": true, "kinetic_energy": "O 98%"}, {"frequency_cm-1": 484, "symmetry": "B3u (∥ a)", "relative_intensity": 11, "raman_active": false, "kinetic_energy": "O 91%"}, {"frequency_cm-1": 490, "symmetry": "B2u (∥ b)", "relative_intensity": 5, "raman_active": false, "kinetic_energy": "O 90%"}, {"frequency_cm-1": 498, "symmetry": "B3g", "relative_intensity": null, "raman_active": true, "kinetic_energy": "O 79%, V 21%", "motion": "stretches V–O"}, {"frequency_cm-1": 532, "symmetry": "B3u (∥ a)", "relative_intensity": 39, "raman_active": false, "kinetic_energy": "O 77%, V 23%", "motion": "stretches V–O"}, {"frequency_cm-1": 533, "symmetry": "Au", "relative_intensity": null, "raman_active": false, "kinetic_energy": "O 78%, V 22%", "motion": "stretches V–O"}, {"frequency_cm-1": 534, "symmetry": "B1g", "relative_intensity": null, "raman_active": true, "kinetic_energy": "O 100%", "motion": "stretches V–O"}, {"frequency_cm-1": 540, "symmetry": "B1u (∥ c)", "relative_intensity": 0, "raman_active": false, "kinetic_energy": "O 85%", "motion": "stretches V–O"}, {"frequency_cm-1": 542, "symmetry": "B2g", "relative_intensity": null, "raman_active": true, "kinetic_energy": "O 99%", "motion": "stretches V–O"}, {"frequency_cm-1": 546, "symmetry": "B2u (∥ b)", "relative_intensity": 0, "raman_active": false, "kinetic_energy": "O 85%, V 15%", "motion": "stretches V–O"}, {"frequency_cm-1": 562, "symmetry": "B1u (∥ c)", "relative_intensity": 2, "raman_active": false, "kinetic_energy": "O 74%, V 26%", "motion": "stretches V–O"}, {"frequency_cm-1": 569, "symmetry": "Ag", "relative_intensity": null, "raman_active": true, "kinetic_energy": "O 99%", "motion": "stretches V–O"}, {"frequency_cm-1": 572, "symmetry": "B3g", "relative_intensity": null, "raman_active": true, "kinetic_energy": "O 100%", "motion": "stretches V–O"}, {"frequency_cm-1": 573, "symmetry": "B2u (∥ b)", "relative_intensity": 15, "raman_active": false, "kinetic_energy": "O 75%, V 25%", "motion": "stretches V–O"}, {"frequency_cm-1": 591, "symmetry": "B1u (∥ c)", "relative_intensity": 11, "raman_active": false, "kinetic_energy": "O 74%, V 26%", "motion": "stretches V–O"}, {"frequency_cm-1": 604, "symmetry": "B2u (∥ b)", "relative_intensity": 0, "raman_active": false, "kinetic_energy": "O 70%, V 30%", "motion": "stretches V–O"}, {"frequency_cm-1": 609, "symmetry": "Ag", "relative_intensity": null, "raman_active": true, "kinetic_energy": "O 98%", "motion": "stretches V–O"}, {"frequency_cm-1": 610, "symmetry": "B3g", "relative_intensity": null, "raman_active": true, "kinetic_energy": "O 99%", "motion": "stretches V–O"}, {"frequency_cm-1": 612, "symmetry": "B1g", "relative_intensity": null, "raman_active": true, "kinetic_energy": "O 74%, V 26%", "motion": "stretches V–O"}, {"frequency_cm-1": 612, "symmetry": "B3u (∥ a)", "relative_intensity": 39, "raman_active": false, "kinetic_energy": "O 74%, V 26%", "motion": "stretches V–O"}, {"frequency_cm-1": 667, "symmetry": "B2u (∥ b)", "relative_intensity": 28, "raman_active": false, "kinetic_energy": "O 78%, V 22%", "motion": "stretches V–O"}, {"frequency_cm-1": 667, "symmetry": "Ag", "relative_intensity": null, "raman_active": true, "kinetic_energy": "O 79%, V 21%", "motion": "stretches V–O"}, {"frequency_cm-1": 716, "symmetry": "Ag", "relative_intensity": null, "raman_active": true, "kinetic_energy": "O 98%", "motion": "stretches V–O"}, {"frequency_cm-1": 719, "symmetry": "B2u (∥ b)", "relative_intensity": 0, "raman_active": false, "kinetic_energy": "O 98%", "motion": "stretches V–O"}]}, "structure": {"cell": {"a": 5.801, "b": 10.159, "c": 13.315}, "sites": [["Ba", "4c", 0, 0.1692, 0.25], ["V", "4a", 0, 0, 0], ["V", "4c", 0, 0.8341, 0.25], ["V", "8d", 0.25, 0.25, 0], ["V", "8f", 0, 0.4965, 0.6469], ["O", "4c", 0, 0.6529, 0.25], ["O", "8f", 0, 0.1716, 0.5847], ["O", "8f", 0, 0.3262, 0.0765], ["O", "8g", 0.2212, 0.4279, 0.25], ["O", "16h", 0.2429, 0.0885, 0.0783]], "relaxed_in": "r²SCAN+U (U = 1 eV on V)", "starting_structure": "a calculated one from the Materials Project"}, "ground_state": {"method": "r²SCAN+U", "program": "dft", "energy_above_hull_meV_per_atom": 10, "magnetic_order": "ferromagnetic"}, "notes_on_the_results": {"notes": ["The Born charges, as means over directions and each element's atoms, are 2.98 for Ba, 3.84 for V and −2.36 for O.", "The remaining notes are on the crystal's structure and ground state.", "The crystal's relaxation began in space group P6_3/mmc with 36 atoms in the primitive cell, and didn't keep that symmetry."]}, "run_times": {"this_property": ["r²SCAN+U finite-difference Γ-point phonons with their ground state (36 atoms, 147 k-points, spin-polarised): 2.3 h on 16 vCPUs (AMD EPYC).", "r²SCAN+U single point with Berry-phase polarisation, 37 runs (36 atoms, 147 k-points, spin-polarised): 5.2 to 29 min each on 16 vCPUs, summing to 7.9 h.", "HSE06 single point (36 atoms, 24 k-points, spin-polarised): 14 min on 16 vCPUs (AMD EPYC).", "HSE06 DFPT permittivity and Born charges with their ground state (36 atoms, 24 k-points, spin-polarised): 94 min on 32 vCPUs (AMD EPYC).", "Together these used 217 vCPU-hours."]}}